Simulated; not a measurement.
{"formula": "Ba2CaAu4Ga3", "space_group": "P-4m2", "property": "plasma frequency and Fermi velocity", "method": {"name": "r²SCAN", "program": "The DFT code and BoltzTraP2 26.3.1", "known_error": "In our tests on 28 metals, its plasma frequencies missed the measured ones by 13% in the median and were mostly too high, most of all in the magnets Fe and FeSn, at 1.7 and 2.6 times the measured."}, "notes": ["BoltzTraP2 interpolated the bands from 228 irreducible k-points. The sums over the Fermi surface are at 300 K, without spin–orbit coupling. The plasma frequency is Drude's, unscreened. All electrons are taken to have one mean free path λ, which isn't calculated. Correlations that make electrons heavier are left out."], "values": {"plasma_frequency_eV": 3.6, "rms_fermi_velocity_1e5_m_per_s": 4.7, "resistivity_times_mean_free_path_1e-16_ohm_m2": 19.8, "lowest_plasma_frequency_eV": 2.72, "highest_plasma_frequency_eV": 3.96, "resistivity_times_mean_free_path_along_best_axis_1e-16_ohm_m2": 15.9, "resistivity_times_mean_free_path_along_worst_axis_1e-16_ohm_m2": 39.7}, "structure": {"cell": {"a": 4.685, "c": 11.19}, "sites": [["Ba", "2g", 0, 0.5, 0.2703], ["Ca", "1a", 0, 0, 0], ["Au", "1c", 0.5, 0.5, 0.5], ["Au", "1d", 0, 0, 0.5], ["Au", "2g", 0, 0.5, 0.8461], ["Ga", "1b", 0.5, 0.5, 0], ["Ga", "2g", 0, 0.5, 0.6114]], "relaxed_in": "r²SCAN", "starting_structure": "a calculated one from the Alexandria database"}, "ground_state": {"method": "r²SCAN", "program": "dft", "energy_above_hull_meV_per_atom": 89, "magnetic_order": "none"}, "notes_on_the_results": {"notes": ["The plasma frequency is 3.96 eV in the ab plane and 2.72 along c, with a root mean square of 3.60. On their own k-mesh, these sums have 0.55 states per eV and atom at the Fermi level.", "The resistivity times λ is 15.9 × 10⁻¹⁶ Ω m² in the ab plane and 39.7 along c, with a harmonic mean of 19.8."]}, "run_times": {"this_property": ["r²SCAN single point with band energies (10 atoms, 196 k-points, bands at 40 k-points): 28 s on 4 vCPUs (AMD EPYC).", "r²SCAN single point with band energies, 4 runs (10 atoms, 196 k-points): from 11 s (bands at 92 k-points) to 30 s (bands at 320 k-points) on 16 vCPUs (AMD EPYC), summing to 87 s.", "BoltzTraP2, band interpolation and Boltzmann transport, 3 runs (10 atoms, 7 bands): from 5 s (40 irreducible k-points) to 8 s (228 irreducible k-points) on 4 vCPUs (AMD EPYC), summing to 19 s.", "Together these used 26 vCPU-minutes."]}}